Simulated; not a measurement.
{"step": "H in the O vacancy → the vacancy + H on a nearby anion, in a cell of charge +1", "site": "a vacancy of O", "place": "1.0 Å into the amorphous SiO₂ from interface 1, the metal face, (0001), of Al₀.₂₅Ga₀.₇₅N under SiO₂", "stack": "SiO₂ on the polar faces of Al₀.₂₅Ga₀.₇₅N", "series": ["the reactions of one O vacancy (at O238, a vacancy of O) in a stack of SiO₂ on the polar faces of Al₀.₂₅Ga₀.₇₅N, by the reagent", "the step H in the O vacancy → the vacancy + H on a nearby anion, in a cell of charge +1, at the O vacancy of amorphous SiO₂ in a stack of SiO₂ on the polar faces of Al₀.₂₅Ga₀.₇₅N, by its depth at interface 1, the metal face, (0001), of Al₀.₂₅Ga₀.₇₅N under SiO₂"], "model": "The clean cell has 266 atoms and is 11.5 × 11.5 Å in the plane. It repeats 12 Å of Al₀.₂₅Ga₀.₇₅N and 13 Å of amorphous SiO₂, with no vacuum. In the plane the Al₀.₂₅Ga₀.₇₅N has r²SCAN's lattice constant of GaN (a = 3.184 Å). About a quarter of each plane's cations are Al, at random, but its band edges are an ordered alloy's. The film is one small, fully bonded network of about 2.3 g/cm³, which stands in for the glass. Interface 1 has nine Ga–O and three Al–O bonds to the film. Interface 2 has seven N–Si and four N–Ga bonds to the film, with four Ga atoms in the film beside it. Both faces' bonding was chosen by counting electrons, to fill every bond and to offset the crystal's polarisation. The cell has one threefold Al atom and three threefold O atoms. The cell began with the bonds of a model of SiO₂ on the polar faces of GaN. That is one of 48 networks that were annealed by switching bonds under a model of springs, with six H atoms on chosen sorts of site. The learned potential PET-MAD relaxed the lowest, and r²SCAN chose among eight for a low energy, a clean gap, a small field in the channel and a usual density. The cell was aged until 47 anneals and pushes with PET-MAD proposed nothing that r²SCAN put 0.01 eV lower. r²SCAN then relaxed its atoms and its period. A real interface has many local structures, and this is only one.", "method": "Plane-wave PAW DFT in our DFT code, with waves that fade out about a cutoff of 510 eV and end at 561, the one k-point (¼, ¼, ¼) and 0.01 eV of Gaussian smearing. A model of springs sketched routes for this step, with its possible partners and the sides from which they meet. A learned potential followed those, and proposed 4 routes. The meta-GGA r²SCAN took a single point at each one's top, and relaxed the ends of the lowest 1, with all atoms free in a fixed lattice. It ran a climbing-image nudged elastic band of five inner images on 1 of them. The screened hybrid HSE06 then relaxed that route's ends and band again. The values in the double range-separated hybrid HISS are single points on HSE06's structures. A charge's periodic images are removed by this study's own solution of Komsa and Pasquarello's model for layered dielectrics. A band edge is the bulk's in the same functional, lined up by the potential in its layer. Every functional's start, top and end were solved with a search for lower electronic states. This is one step at one site of one model, and another mechanism can be lower. The energies have no vibrations, tunnelling or temperature.", "known_errors": "Against 10 measured activation energies of H₂'s reaction with dangling bonds and of the H's loss, with zero-point terms, HSE06 was 0.35 eV off on average (16% of their size). That missed our marks, but beat predicting no change between like cases. The others' mean misses were: HISS 0.36 eV (17%), r²SCAN 0.39 eV (18%). At the Si and Ge of a channel, its barriers counted from H₂ in the gas were on average 0.33 eV too low (21%), and its energies to free an H atom 0.48 eV too high (18%). Some of the measured barriers count from H₂ dissolved in the oxide, which could move that first error by 0.1 eV (6%) either way. Those are all in Si, SiGe, SiC or SiO₂, and no other material's, passivant's or step's energy was checked. In 162 cases drawn at random, a wider search from another seed found a top over 0.1 eV lower in r²SCAN for 11, by up to 1.05 eV (65% of its barrier). In 124 cases, VASP's r²SCAN barrier on the same structures differed by 0.01 eV on average (0.9%).", "notes": ["The two paths differ in whether Al145–Si185 changes, so some of the functionals' spread may come from that."], "conventions": "The reaction energy is the end's less the start's. Each is this route's own local minimum, with the reactants or the products side by side, and their lowest form can lie well under it. Atoms keep their numbers in the clean stack, but for added ones and the site's own H, which follow those, and z runs across the layers. Each near atom is given in one periodic image, so a bond may cross the cell's edge. An IAO charge is an atom's charge in our DFT code's intrinsic atomic orbitals. This thin cell's gap is wider than the bulk's, so it can hold a carrier on atoms that it would leave in a thick layer.", "bonds_in_HSE06": {"broken": ["Si185–H267"], "formed": ["Al145–Si185", "O242–H267"]}, "barrier_eV": {"HSE06": 1.89, "HISS": 2.12, "r²SCAN": 1.92}, "reverse_barrier_eV": {"HSE06": 0.16, "HISS": 0.21, "r²SCAN": 0.07}, "reaction_energy_eV": {"HSE06": 1.73, "HISS": 1.91, "r²SCAN": 1.85}, "agreement_of_the_functionals": {"spread_of_the_barrier": "0.23 eV, or 12% of HSE06's barrier", "all_give_the_reaction_energy_one_sign": true}, "paths": {"HSE06": {"distance_along_it_angstrom": [0.0, 0.47, 0.97, 1.49, 1.78, 2.15, 2.44], "uncorrected_energy_eV": [0.0, 0.1, 0.84, 1.85, 1.74, 1.68, 1.68], "lengths_angstrom": {"Al145–Si185": [3.26, 3.22, 3.09, 2.93, 2.83, 2.75, 2.72], "Si185–H267": [1.56, 1.56, 1.62, 1.9, 2.1, 2.25, 2.34], "O242–H267": [2.66, 2.36, 1.81, 1.21, 1.03, 1.0, 0.99]}}, "r²SCAN": {"distance_along_it_angstrom": [0.0, 0.36, 0.75, 1.15, 1.54, 1.89, 2.21], "uncorrected_energy_eV": [0.0, 0.05, 0.4, 1.29, 1.88, 1.81, 1.8], "lengths_angstrom": {"Si185–H267": [1.57, 1.57, 1.58, 1.7, 1.93, 2.16, 2.27], "O242–H267": [2.66, 2.47, 2.08, 1.63, 1.19, 1.03, 1.0]}}}, "hydrogen's_vibrations_in_r²SCAN": {"moving_atoms_with_all_others_held": ["H267"], "harmonic_modes_per_cm": {"start": [861, 1002, 1705], "top": ["696i", 974, 1416], "end": [562, 1275, 2882]}, "zero_point_energy_to_add_eV": {"barrier": {"H": -0.073, "D": -0.052}, "reverse_barrier": {"H": -0.144, "D": -0.102}, "reaction_energy": {"H": 0.071, "D": 0.05}}}, "rates": {"about": "Estimates as (kT/h) exp(−barrier/kT), with any zero-point term above, and with no entropy or tunnelling. They are for atoms that already lie as at that end, so the supply of a reactant isn't in them. A barrier under 0.15 eV has none, nor has a path with no top between its ends, or an end that is held or that lies over a dip. The isotope ratio is from the harmonic partition functions of the modes above. An error of 0.1 eV is a factor of 18 at 125 °C, and of 6 at 400 °C.", "forward at 125 °C": {"log10_per_second": {"HSE06": -10.1, "HISS": -13.0, "r²SCAN": -10.5}, "spread_in_decades": 2.9, "rate_over_that_with_D_for_every_moving_H": 2.0}, "forward at 400 °C": {"log10_per_second": {"HSE06": -0.5, "HISS": -2.2, "r²SCAN": -0.7}, "spread_in_decades": 1.7, "rate_over_that_with_D_for_every_moving_H": 1.6}}, "electrons_in_HSE06": {"gap of Al₀.₂₅Ga₀.₇₅N, eV": 3.72, "start": {"iao_charges": {"H267": -0.22, "Si185": 1.66, "Al145": 1.13, "O242": -0.94}}, "top": {"iao_charges": {"H267": 0.2, "Si185": 1.35, "Al145": 0.93, "O242": -0.81}, "localised orbitals over the valence edge of Al₀.₂₅Ga₀.₇₅N": [{"eV": 0.01, "spin": "both", "filling": 1.0, "largest_shares": {"H267": 0.23, "Si185": 0.18, "O242": 0.1, "Al145": 0.09}}]}, "end": {"iao_charges": {"H267": 0.39, "Si185": 1.27, "Al145": 0.81, "O242": -0.75}, "localised orbitals over the valence edge of Al₀.₂₅Ga₀.₇₅N": [{"eV": 0.24, "spin": "both", "filling": 1.0, "largest_shares": {"Si185": 0.28, "Al145": 0.16, "H267": 0.1, "N129": 0.08}}]}}, "ends_in_HSE06": {"start": [{"atom": "H267", "bonds_angstrom": {"Si185": 1.563}}, {"atom": "Si185", "bonds_angstrom": {"H267": 1.563, "O153": 1.594, "O228": 1.596, "O243": 1.664}, "bond_angles_degrees": [100.7, 107.1, 110.1, 110.6, 111.2, 116.5]}, {"atom": "Al145", "bonds_angstrom": {"N130": 1.841, "N129": 1.855, "N127": 1.858}, "bond_angles_degrees": [114.0, 114.4, 116.1]}, {"atom": "O242", "bonds_angstrom": {"Si189": 1.601, "Si201": 1.618}, "bond_angles_degrees": [145.3]}], "end": [{"atom": "H267", "bonds_angstrom": {"O242": 0.987}}, {"atom": "Si185", "bonds_angstrom": {"O153": 1.626, "O228": 1.66, "O243": 1.719, "Al145": 2.716}, "bond_angles_degrees": [97.1, 98.4, 102.2, 106.6, 109.5, 139.4]}, {"atom": "Al145", "bonds_angstrom": {"N129": 1.901, "N130": 1.904, "N127": 1.923, "Si185": 2.716}, "bond_angles_degrees": [75.5, 106.3, 109.3, 110.1, 123.8, 125.0]}, {"atom": "O242", "bonds_angstrom": {"H267": 0.987, "Si189": 1.731, "Si201": 1.754}, "bond_angles_degrees": [106.2, 107.6, 138.8]}]}, "near_atoms_in_HSE06_angstrom": {"start": {"H267": [-0.3, -0.86, -0.69], "O242": [0.43, 0.99, 1.08], "Si185": [0.67, -1.88, 0.0], "O228": [0.94, -1.46, 1.51], "Si189": [1.37, 0.06, 2.0], "Si201": [0.37, 2.32, 0.16], "Al145": [-0.69, -0.51, -2.64], "O247": [-1.02, 2.3, -0.65], "O153": [2.04, -1.84, -0.82], "O152": [1.67, 2.27, -0.77], "O214": [-1.58, 0.13, 2.72], "N130": [-0.25, 1.22, -3.07], "O243": [-0.14, -3.31, -0.25], "O226": [2.92, 0.36, 1.67], "O225": [-3.33, 0.51, 0.76], "O220": [0.89, 0.22, 3.54], "Si180": [-2.6, 1.19, 2.06], "N129": [0.6, -1.77, -3.09], "Al136": [2.36, -1.33, -2.47], "O260": [0.39, 3.58, 1.18], "O233": [-1.96, 2.69, 1.87], "N127": [-2.44, -0.97, -3.03], "O261": [-2.64, -2.82, -0.72], "Si204": [-1.76, -3.91, 0.04], "Ga150": [0.17, -3.56, -2.52]}, "top, those over 0.1 Å from the start": {"H267": [0.0, 0.0, 0.0], "O242": [0.33, 0.81, 0.83], "Si185": [0.62, -1.79, -0.12], "Al145": [-0.65, -0.52, -2.44], "O247": [-1.03, 2.42, -0.65], "O243": [-0.19, -3.26, -0.34], "O226": [2.86, 0.44, 1.58], "O220": [0.83, 0.3, 3.42], "O260": [0.46, 3.42, 1.31]}, "end, those over 0.1 Å from the start": {"H267": [-0.22, 0.4, 0.42], "O242": [0.34, 1.0, 0.96], "Si185": [0.53, -1.73, -0.22], "O228": [0.84, -1.4, 1.38], "Si201": [0.41, 2.52, 0.09], "Al145": [-0.64, -0.56, -2.38], "O247": [-0.99, 2.47, -0.65], "O243": [-0.2, -3.28, -0.36], "O226": [2.87, 0.43, 1.59], "O220": [0.88, 0.27, 3.45], "O260": [0.47, 3.57, 1.3], "O261": [-2.76, -2.92, -0.73]}}, "run_times": ["r²SCAN relaxation in our DFT code (266 atoms): 43 s on 16 vCPUs (AMD EPYC).", "r²SCAN single point with a search for lower states in our DFT code, 4 runs (266 atoms): 146 to 376 s each on 16 vCPUs (AMD EPYC, AMD EPYC 9755, Intel Xeon).", "sketches of the reaction's routes from a model of springs: 3 s on 2 vCPUs (AMD EPYC).", "searches for saddles and their ends with a learned potential, and not DFT (266 atoms): 48 s on one shared H100.", "r²SCAN single point in our DFT code, 4 runs (266 atoms): 44 to 93 s each on 16 vCPUs (AMD EPYC 9R45, Intel Xeon 6975P-C).", "r²SCAN relaxation of a reaction's end in our DFT code, 2 runs (266 atoms): 121 to 265 s each on 16 vCPUs (Intel Xeon).", "r²SCAN elastic band in our DFT code (266 atoms): 1,301 s on 16 vCPUs (Intel Xeon).", "HSE06 relaxation in our DFT code (266 atoms): 25 s on one H100.", "HSE06 single point with a search for lower states in our DFT code (266 atoms): 35 s on one H200.", "HSE06 relaxation of a reaction's end in our DFT code, 2 runs (266 atoms): 412 to 873 s each on 16 vCPUs (AMD EPYC 9755, Intel Xeon).", "HSE06 elastic band in our DFT code (266 atoms): 2,143 s on 32 vCPUs (AMD EPYC).", "HSE06 single point with a search for lower states in our DFT code, 3 runs (266 atoms): 38 s each on one H100.", "HISS single point with a search for lower states in our DFT code, 4 runs (266 atoms): 53 to 73 s each on one H100.", "r²SCAN displacements of hydrogen in our DFT code, 3 runs (266 atoms): 222 to 564 s each on 16 vCPUs (AMD EPYC, Intel Xeon)."]}